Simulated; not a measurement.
{"series": "Wet etching of Si(OH)F–Si on an edge of a ten-atom cage cut from silicon and capped with H, as on a (100) face, with 3 further water molecules", "what_changes": "the etchant", "about": "These values are gathered from the members' own records, and the series may have further members that aren't given here. A pair of members is compared in the methods that have both. The methods disagree on it if two put it in opposite orders, each by more than any stated margin, and it's otherwise too close to tell if one is within that margin. Signs are counted likewise. A percentage is null where the mean size is within the margin. Agreement between methods doesn't show that they're right.", "quantities": [{"quantity": "the free-energy barrier at 25 °C, in kJ/mol, as the largest rise from the separate reactants, their complex or an intermediate", "methods_and_checks": ["Each cluster is a free molecule, whose name gives the bond that breaks after a dash, or as atoms 1 and 2 of its SMILES, and one step's rate isn't a film's etch rate. The functionals' values are def2-TZVPD single points by PySCF 2.15.1, in SMD water unless another continuum is named, on B3LYP-D4's structures, which a learned potential proposed, and with B3LYP-D4's vibrations. Any CCSD(T) is Psi4 1.11's DLPNO, with MP2's correction to the basis limit and ωB97M-V's solvation. The separate reactants are the cluster alone, and the etchant with its waters, each at 1 mol/L but for water, which is pure. Every method's barrier is along the path whose top is the lowest found by ωB97M-V, though it may start from a minimum beside that path, and every method's highest free energy is on that same path, which needn't be the lowest by the other methods. These calculations missed their check against measurements. ωB97M-V's barriers are 13 kJ/mol (17%) off on average for molecules in water, and order 49 of 53 clearly different pairs rightly, but its differences are about as far off as the measured ones are large. Against films' etch rates it's 27 kJ/mol (30%) off for Si, Ge and their compounds, and 44 (54%) too low for metals' oxides. It orders only 24 of 35 clear pairs of films rightly, and wrongly makes nitride faster than silica in dilute HF, and Ge slower than Si in H₂O₂.", {"for": ["OH⁻", "H₃O⁺ (hydrolysis)", "water, helped by H₃PO₄", "water, helped by NH₃", "OH⁻ with N(CH₃)₄⁺"], "about": "Water's own path also runs in such a bath, so a barrier above water's doesn't mean that this etchant slows the step."}, {"for": ["H₃O⁺ (hydrolysis)"], "about": "H₃O⁺ has to stay beside the bond, and one of its own few waters attacks, so its barrier is probably higher than in a bath. "}, {"for": ["HF with H₃O⁺", "F⁻ with NH₄⁺", "HF₂⁻ with NH₄⁺", "OH⁻ with N(CH₃)₄⁺", "H₂O₂ with HF, as an oxidant", "H₂O₂ with F⁻, as an oxidant", "H₂O₂ with HCl, as an oxidant", "peracetic acid with HF, as an oxidant", "H₂SO₅, as an oxidant"], "about": "The etchant's parts start together, and the cost of bringing them together from a dilute bath is left out."}, {"for": ["H₂O₂, as an oxidant", "HO₂⁻, as an oxidant", "peracetic acid, as an oxidant", "H₂O₂ with HF, as an oxidant", "H₂O₂ with F⁻, as an oxidant", "H₂O₂ with HCl, as an oxidant", "peracetic acid with HF, as an oxidant", "H₂SO₅, as an oxidant"], "about": "In our oxidations by peroxides, ωB97M-V is on average 14 kJ/mol (about 12% of the barrier) above CCSD(T) at 100 highest saddles whose O–O is over 1.7 Å, by up to 49, but on average level with it at 292 shorter ones. So a barrier with a long O–O is probably too high, and its choice between two mechanisms with unlike O–O lengths is unreliable."}, {"for": ["H₂O₂, as an oxidant", "HO₂⁻, as an oxidant", "peracetic acid, as an oxidant", "H₂O₂ with HF, as an oxidant", "H₂O₂ with F⁻, as an oxidant", "H₂O₂ with HCl, as an oxidant", "peracetic acid with HF, as an oxidant", "H₂SO₅, as an oxidant", "ClO⁻, as an oxidant"], "about": "The products' complex is the lowest oxidised form that was found, which may lie further steps beyond the last saddle."}, {"for": ["ClO⁻, as an oxidant"], "about": "The search sought only the transfer of the oxidant's O, and not of its Cl, which may be much faster."}], "members": [{"member": "water", "note": "Direct.", "ωB97M-V": 73.6, "PBE0-D3(BJ)": 72.9, "r²SCAN-D4": 68.3, "LC-ωPBE-D3(BJ)": 89.3, "ωB97M-V in C-PCM": 86.9}, {"member": "OH⁻", "note": "Associative.", "ωB97M-V": 59.2, "PBE0-D3(BJ)": 67.0, "r²SCAN-D4": 61.7, "LC-ωPBE-D3(BJ)": 61.6, "ωB97M-V in C-PCM": 53.0}, {"member": "H₃O⁺ (hydrolysis)", "note": "Associative.", "PBE0-D3(BJ)": 121.7, "r²SCAN-D4": 117.1, "LC-ωPBE-D3(BJ)": 141.2, "ωB97M-V in C-PCM": 143.2}, {"member": "HF", "note": "Associative.", "ωB97M-V": 50.4, "PBE0-D3(BJ)": 57.2, "r²SCAN-D4": 53.0, "LC-ωPBE-D3(BJ)": 72.6, "ωB97M-V in C-PCM": 66.1}, {"member": "F⁻", "note": "Associative.", "ωB97M-V": 20.4, "PBE0-D3(BJ)": 29.2, "r²SCAN-D4": 19.6, "LC-ωPBE-D3(BJ)": 51.4, "ωB97M-V in C-PCM": 21.7}, {"member": "HF₂⁻", "note": "Associative.", "ωB97M-V": 37.5, "PBE0-D3(BJ)": 44.8, "r²SCAN-D4": 34.2, "LC-ωPBE-D3(BJ)": 67.8, "ωB97M-V in C-PCM": 30.7}, {"member": "HF with H₃O⁺", "note": "Associative. Its zero leaves out the coming together of HF and H₃O⁺ from a dilute bath, whose free energy is +21 kJ/mol by ωB97M-V at 1 mol/L, from three waters round each.", "ωB97M-V": 81.7, "PBE0-D3(BJ)": 91.3, "r²SCAN-D4": 89.6, "LC-ωPBE-D3(BJ)": 107.7, "ωB97M-V in C-PCM": 104.3}, {"member": "F⁻ with NH₄⁺", "note": "Associative. Its zero leaves out the coming together of F⁻ and NH₄⁺ from a dilute bath, whose free energy is −6 kJ/mol by ωB97M-V at 1 mol/L, from three waters round each. Its record lists a doubt.", "ωB97M-V": 33.7, "PBE0-D3(BJ)": 41.9, "r²SCAN-D4": 40.2, "LC-ωPBE-D3(BJ)": 64.1, "ωB97M-V in C-PCM": 31.3}, {"member": "HF₂⁻ with NH₄⁺", "note": "Associative. Its zero leaves out the coming together of HF₂⁻ and NH₄⁺ from a dilute bath, whose free energy is +11 kJ/mol by ωB97M-V at 1 mol/L, from three waters round each.", "ωB97M-V": 42.0, "PBE0-D3(BJ)": 47.1, "r²SCAN-D4": 44.7, "LC-ωPBE-D3(BJ)": 66.5, "ωB97M-V in C-PCM": 45.4}, {"member": "water, helped by H₃PO₄", "note": "Associative.", "ωB97M-V": 83.9, "PBE0-D3(BJ)": 85.4, "r²SCAN-D4": 80.5, "LC-ωPBE-D3(BJ)": 102.9, "ωB97M-V in C-PCM": 102.0}, {"member": "water, helped by NH₃", "note": "Associative.", "ωB97M-V": 42.5, "PBE0-D3(BJ)": 51.2, "r²SCAN-D4": 43.9, "ωB97M-V in C-PCM": 50.7}, {"member": "OH⁻ with N(CH₃)₄⁺", "note": "Associative. Its zero leaves out the coming together of C₄H₁₂N⁺ and OH⁻ from a dilute bath, whose free energy is +6 kJ/mol by ωB97M-V at 1 mol/L, from three waters round each.", "ωB97M-V": 55.9, "PBE0-D3(BJ)": 61.3, "r²SCAN-D4": 52.7, "LC-ωPBE-D3(BJ)": 57.1, "ωB97M-V in C-PCM": 51.1}, {"member": "NH₂O⁻", "note": "Associative.", "ωB97M-V": 23.1, "PBE0-D3(BJ)": 27.9, "r²SCAN-D4": 21.9, "LC-ωPBE-D3(BJ)": 33.6, "ωB97M-V in C-PCM": 27.9}, {"member": "H₂O₂, as an oxidant", "note": "Oxidation in several steps.", "ωB97M-V": 69.1, "PBE0-D3(BJ)": 60.3, "r²SCAN-D4": 35.6, "LC-ωPBE-D3(BJ)": 87.8, "ωB97M-V in C-PCM": 76.9}, {"member": "HO₂⁻, as an oxidant", "note": "Oxidation in several steps. Its record lists a doubt.", "ωB97M-V": 36.9, "PBE0-D3(BJ)": 45.7, "r²SCAN-D4": 37.9, "LC-ωPBE-D3(BJ)": 38.3, "ωB97M-V in C-PCM": 40.4}, {"member": "peracetic acid, as an oxidant", "note": "Oxidation in several steps.", "ωB97M-V": 67.7, "PBE0-D3(BJ)": 62.0, "r²SCAN-D4": 38.2, "LC-ωPBE-D3(BJ)": 84.6, "ωB97M-V in C-PCM": 88.3}, {"member": "H₂O₂ with HF, as an oxidant", "note": "Oxidation in several steps. Its zero leaves out the coming together of HF and H₂O₂ from a dilute bath, whose free energy is +10 kJ/mol by ωB97M-V at 1 mol/L, from three waters round each.", "ωB97M-V": 63.3, "PBE0-D3(BJ)": 54.7, "r²SCAN-D4": 45.0, "LC-ωPBE-D3(BJ)": 75.4, "ωB97M-V in C-PCM": 72.1}, {"member": "H₂O₂ with F⁻, as an oxidant", "note": "Oxidation in several steps. Its zero leaves out the coming together of F⁻ and H₂O₂ from a dilute bath, whose free energy is −6 kJ/mol by ωB97M-V at 1 mol/L, from three waters round each.", "ωB97M-V": 56.4, "PBE0-D3(BJ)": 51.9, "r²SCAN-D4": 35.4, "LC-ωPBE-D3(BJ)": 82.5, "ωB97M-V in C-PCM": 44.2}, {"member": "H₂O₂ with HCl, as an oxidant", "note": "Oxidation in several steps. Its zero leaves out the coming together of Cl⁻, H₃O⁺ and H₂O₂ from a dilute bath, whose free energy is +42 kJ/mol by ωB97M-V at 1 mol/L, from three waters round each.", "ωB97M-V": 70.3, "PBE0-D3(BJ)": 64.9, "r²SCAN-D4": 48.8, "LC-ωPBE-D3(BJ)": 86.7, "ωB97M-V in C-PCM": 68.5}, {"member": "peracetic acid with HF, as an oxidant", "note": "Oxidation in several steps. Its zero leaves out the coming together of C₂H₄O₃ and HF from a dilute bath, whose free energy is +7 kJ/mol by ωB97M-V at 1 mol/L, from three waters round each.", "ωB97M-V": 61.1, "PBE0-D3(BJ)": 51.5, "r²SCAN-D4": 36.6, "LC-ωPBE-D3(BJ)": 76.2, "ωB97M-V in C-PCM": 66.9}, {"member": "H₂SO₅, as an oxidant", "note": "Oxidation in several steps. Its zero leaves out the coming together of HSO₅⁻ and H₃O⁺ from a dilute bath, whose free energy is +20 kJ/mol by ωB97M-V at 1 mol/L, from three waters round each. Its record lists a doubt.", "ωB97M-V": 70.2, "PBE0-D3(BJ)": 65.6, "r²SCAN-D4": 54.7, "LC-ωPBE-D3(BJ)": 83.9, "ωB97M-V in C-PCM": 91.5}, {"member": "ClO⁻, as an oxidant", "note": "Oxidation in several steps. Its record lists a doubt.", "ωB97M-V": 21.6, "PBE0-D3(BJ)": 34.7, "r²SCAN-D4": 24.6, "LC-ωPBE-D3(BJ)": 38.2, "ωB97M-V in C-PCM": 22.8}]}, {"quantity": "the path's highest free energy above the separate reactants at 25 °C, in kJ/mol", "methods_and_checks": ["Each cluster is a free molecule, whose name gives the bond that breaks after a dash, or as atoms 1 and 2 of its SMILES, and one step's rate isn't a film's etch rate. The functionals' values are def2-TZVPD single points by PySCF 2.15.1, in SMD water unless another continuum is named, on B3LYP-D4's structures, which a learned potential proposed, and with B3LYP-D4's vibrations. Any CCSD(T) is Psi4 1.11's DLPNO, with MP2's correction to the basis limit and ωB97M-V's solvation. The separate reactants are the cluster alone, and the etchant with its waters, each at 1 mol/L but for water, which is pure. Every method's barrier is along the path whose top is the lowest found by ωB97M-V, though it may start from a minimum beside that path, and every method's highest free energy is on that same path, which needn't be the lowest by the other methods. These calculations missed their check against measurements. ωB97M-V's barriers are 13 kJ/mol (17%) off on average for molecules in water, and order 49 of 53 clearly different pairs rightly, but its differences are about as far off as the measured ones are large. Against films' etch rates it's 27 kJ/mol (30%) off for Si, Ge and their compounds, and 44 (54%) too low for metals' oxides. It orders only 24 of 35 clear pairs of films rightly, and wrongly makes nitride faster than silica in dilute HF, and Ge slower than Si in H₂O₂.", {"for": ["OH⁻", "H₃O⁺ (hydrolysis)", "water, helped by H₃PO₄", "water, helped by NH₃", "OH⁻ with N(CH₃)₄⁺"], "about": "Water's own path also runs in such a bath, so a barrier above water's doesn't mean that this etchant slows the step."}, {"for": ["H₃O⁺ (hydrolysis)"], "about": "H₃O⁺ has to stay beside the bond, and one of its own few waters attacks, so its barrier is probably higher than in a bath. "}, {"for": ["HF with H₃O⁺", "F⁻ with NH₄⁺", "HF₂⁻ with NH₄⁺", "OH⁻ with N(CH₃)₄⁺", "H₂O₂ with HF, as an oxidant", "H₂O₂ with F⁻, as an oxidant", "H₂O₂ with HCl, as an oxidant", "peracetic acid with HF, as an oxidant", "H₂SO₅, as an oxidant"], "about": "The etchant's parts start together, and the cost of bringing them together from a dilute bath is left out."}, {"for": ["H₂O₂, as an oxidant", "HO₂⁻, as an oxidant", "peracetic acid, as an oxidant", "H₂O₂ with HF, as an oxidant", "H₂O₂ with F⁻, as an oxidant", "H₂O₂ with HCl, as an oxidant", "peracetic acid with HF, as an oxidant", "H₂SO₅, as an oxidant"], "about": "In our oxidations by peroxides, ωB97M-V is on average 14 kJ/mol (about 12% of the barrier) above CCSD(T) at 100 highest saddles whose O–O is over 1.7 Å, by up to 49, but on average level with it at 292 shorter ones. So a barrier with a long O–O is probably too high, and its choice between two mechanisms with unlike O–O lengths is unreliable."}, {"for": ["H₂O₂, as an oxidant", "HO₂⁻, as an oxidant", "peracetic acid, as an oxidant", "H₂O₂ with HF, as an oxidant", "H₂O₂ with F⁻, as an oxidant", "H₂O₂ with HCl, as an oxidant", "peracetic acid with HF, as an oxidant", "H₂SO₅, as an oxidant", "ClO⁻, as an oxidant"], "about": "The products' complex is the lowest oxidised form that was found, which may lie further steps beyond the last saddle."}, {"for": ["ClO⁻, as an oxidant"], "about": "The search sought only the transfer of the oxidant's O, and not of its Cl, which may be much faster."}], "members": [{"member": "water", "ωB97M-V": 73.6, "PBE0-D3(BJ)": 72.9, "r²SCAN-D4": 68.3, "LC-ωPBE-D3(BJ)": 89.3, "ωB97M-V in C-PCM": 86.9}, {"member": "OH⁻", "ωB97M-V": 28.1, "PBE0-D3(BJ)": 35.3, "r²SCAN-D4": 27.3, "LC-ωPBE-D3(BJ)": 35.3, "ωB97M-V in C-PCM": 23.6}, {"member": "H₃O⁺ (hydrolysis)", "PBE0-D3(BJ)": 121.7, "r²SCAN-D4": 117.1, "LC-ωPBE-D3(BJ)": 141.2, "ωB97M-V in C-PCM": 143.2}, {"member": "HF", "ωB97M-V": 50.4, "PBE0-D3(BJ)": 57.2, "r²SCAN-D4": 53.0, "LC-ωPBE-D3(BJ)": 72.6, "ωB97M-V in C-PCM": 66.1}, {"member": "F⁻", "ωB97M-V": 20.1, "PBE0-D3(BJ)": 29.2, "r²SCAN-D4": 19.6, "LC-ωPBE-D3(BJ)": 51.4, "ωB97M-V in C-PCM": 21.7}, {"member": "HF₂⁻", "ωB97M-V": 37.5, "PBE0-D3(BJ)": 44.8, "r²SCAN-D4": 34.2, "LC-ωPBE-D3(BJ)": 67.8, "ωB97M-V in C-PCM": 30.7}, {"member": "HF with H₃O⁺", "ωB97M-V": 81.7, "PBE0-D3(BJ)": 91.3, "r²SCAN-D4": 89.6, "LC-ωPBE-D3(BJ)": 107.7, "ωB97M-V in C-PCM": 104.3}, {"member": "F⁻ with NH₄⁺", "ωB97M-V": 33.7, "PBE0-D3(BJ)": 41.9, "r²SCAN-D4": 40.2, "LC-ωPBE-D3(BJ)": 64.1, "ωB97M-V in C-PCM": 31.3}, {"member": "HF₂⁻ with NH₄⁺", "ωB97M-V": 42.0, "PBE0-D3(BJ)": 47.1, "r²SCAN-D4": 44.7, "LC-ωPBE-D3(BJ)": 66.5, "ωB97M-V in C-PCM": 45.4}, {"member": "water, helped by H₃PO₄", "ωB97M-V": 83.9, "PBE0-D3(BJ)": 85.4, "r²SCAN-D4": 80.5, "LC-ωPBE-D3(BJ)": 102.9, "ωB97M-V in C-PCM": 102.0}, {"member": "water, helped by NH₃", "ωB97M-V": 42.5, "PBE0-D3(BJ)": 43.3, "r²SCAN-D4": 36.4, "ωB97M-V in C-PCM": 50.7}, {"member": "OH⁻ with N(CH₃)₄⁺", "ωB97M-V": 20.2, "PBE0-D3(BJ)": 24.8, "r²SCAN-D4": 17.2, "LC-ωPBE-D3(BJ)": 25.2, "ωB97M-V in C-PCM": 15.2}, {"member": "NH₂O⁻", "ωB97M-V": -2.2, "PBE0-D3(BJ)": 1.1, "r²SCAN-D4": -7.5, "LC-ωPBE-D3(BJ)": 4.5, "ωB97M-V in C-PCM": -2.9}, {"member": "H₂O₂, as an oxidant", "ωB97M-V": 69.1, "PBE0-D3(BJ)": 60.3, "r²SCAN-D4": 35.6, "LC-ωPBE-D3(BJ)": 87.8, "ωB97M-V in C-PCM": 76.9}, {"member": "HO₂⁻, as an oxidant", "ωB97M-V": 27.8, "PBE0-D3(BJ)": 32.4, "r²SCAN-D4": 21.6, "LC-ωPBE-D3(BJ)": 34.3, "ωB97M-V in C-PCM": 25.4}, {"member": "peracetic acid, as an oxidant", "ωB97M-V": 67.7, "PBE0-D3(BJ)": 62.0, "r²SCAN-D4": 38.2, "LC-ωPBE-D3(BJ)": 84.6, "ωB97M-V in C-PCM": 88.3}, {"member": "H₂O₂ with HF, as an oxidant", "ωB97M-V": 63.3, "PBE0-D3(BJ)": 54.7, "r²SCAN-D4": 45.0, "LC-ωPBE-D3(BJ)": 75.4, "ωB97M-V in C-PCM": 72.1}, {"member": "H₂O₂ with F⁻, as an oxidant", "ωB97M-V": 56.4, "PBE0-D3(BJ)": 51.9, "r²SCAN-D4": 35.4, "LC-ωPBE-D3(BJ)": 82.5, "ωB97M-V in C-PCM": 44.2}, {"member": "H₂O₂ with HCl, as an oxidant", "ωB97M-V": 70.3, "PBE0-D3(BJ)": 64.9, "r²SCAN-D4": 48.8, "LC-ωPBE-D3(BJ)": 86.7, "ωB97M-V in C-PCM": 68.5}, {"member": "peracetic acid with HF, as an oxidant", "ωB97M-V": 61.1, "PBE0-D3(BJ)": 51.5, "r²SCAN-D4": 36.6, "LC-ωPBE-D3(BJ)": 76.2, "ωB97M-V in C-PCM": 66.9}, {"member": "H₂SO₅, as an oxidant", "ωB97M-V": 70.2, "PBE0-D3(BJ)": 65.6, "r²SCAN-D4": 54.7, "LC-ωPBE-D3(BJ)": 83.9, "ωB97M-V in C-PCM": 91.5}, {"member": "ClO⁻, as an oxidant", "ωB97M-V": 21.6, "PBE0-D3(BJ)": 34.7, "r²SCAN-D4": 24.6, "LC-ωPBE-D3(BJ)": 38.2, "ωB97M-V in C-PCM": 22.8}]}, {"quantity": "the free energy of the whole reaction with the neutral reagent, between separate molecules with no explicit water at 25 °C, in kJ/mol", "methods_and_checks": ["Each cluster is a free molecule, whose name gives the bond that breaks after a dash, or as atoms 1 and 2 of its SMILES, and one step's rate isn't a film's etch rate. The functionals' values are def2-TZVPD single points by PySCF 2.15.1, in SMD water unless another continuum is named, on B3LYP-D4's structures, which a learned potential proposed, and with B3LYP-D4's vibrations. Any CCSD(T) is Psi4 1.11's DLPNO, with MP2's correction to the basis limit and ωB97M-V's solvation. The separate reactants are the cluster alone, and the etchant with its waters, each at 1 mol/L but for water, which is pure.", "Against eight measured equilibria, ωB97M-V's net reactions are 28 kJ/mol (109%) too favourable for the four in which HF replaces a borate's OH, and 6 (47%) off on average for the rest.", {"for": ["HF"], "about": "Against the NBS tables (Wagman et al., J. Phys. Chem. Ref. Data 11, Suppl. 2, 1982), ωB97M-V in SMD hydrates a lone HF 14 kJ/mol (43%) too weakly, and a water 4 kJ/mol (16%) too strongly, which by itself makes the side with HF too high."}], "members": [{"member": "water", "ωB97M-V": -79.3, "PBE0-D3(BJ)": -57.9, "r²SCAN-D4": -75.4, "LC-ωPBE-D3(BJ)": -62.8, "CCSD(T)": -70.1, "ωB97M-V in C-PCM": -79.3}, {"member": "HF", "ωB97M-V": -111.5, "PBE0-D3(BJ)": -87.8, "r²SCAN-D4": -106.1, "LC-ωPBE-D3(BJ)": -94.8, "CCSD(T)": -103.3, "ωB97M-V in C-PCM": -110.9}, {"member": "H₂O₂, as an oxidant", "ωB97M-V": -516.9, "PBE0-D3(BJ)": -491.8, "r²SCAN-D4": -508.2, "LC-ωPBE-D3(BJ)": -505.8, "CCSD(T)": -524.1, "ωB97M-V in C-PCM": -519.0}, {"member": "peracetic acid, as an oxidant", "ωB97M-V": -520.3, "PBE0-D3(BJ)": -492.8, "r²SCAN-D4": -502.1, "LC-ωPBE-D3(BJ)": -510.2, "CCSD(T)": -524.7, "ωB97M-V in C-PCM": -520.4}, {"member": "H₂SO₅, as an oxidant", "ωB97M-V": -539.1, "PBE0-D3(BJ)": -513.9, "r²SCAN-D4": -522.8, "LC-ωPBE-D3(BJ)": -531.5, "CCSD(T)": -543.9, "ωB97M-V in C-PCM": -540.3}], "agreement": {"margin": 4.0, "all methods": {"on_each_member's_sign": {"agree": 5, "disagree": 0}, "on_each_pair's_order": {"agree": 9, "disagree": 1}}, "PBE0-D3(BJ) against ωB97M-V": {"on_each_member's_sign": {"agree": 5, "disagree": 0}, "on_each_pair's_order": {"agree": 9, "disagree": 0, "too_close_to_tell": 1}, "mean_difference": 24.6, "mean_absolute_difference_as_percent_of_the_mean_size": 7.0, "mean_absolute_difference_in_changes_between_members_as_percent_of_their_mean_size": 1.0}, "r²SCAN-D4 against ωB97M-V": {"on_each_member's_sign": {"agree": 5, "disagree": 0}, "on_each_pair's_order": {"agree": 9, "disagree": 0, "too_close_to_tell": 1}, "mean_difference": 10.5, "mean_absolute_difference_as_percent_of_the_mean_size": 3.0, "mean_absolute_difference_in_changes_between_members_as_percent_of_their_mean_size": 3.0}, "LC-ωPBE-D3(BJ) against ωB97M-V": {"on_each_member's_sign": {"agree": 5, "disagree": 0}, "on_each_pair's_order": {"agree": 9, "disagree": 0, "too_close_to_tell": 1}, "mean_difference": 12.4, "mean_absolute_difference_as_percent_of_the_mean_size": 3.5, "mean_absolute_difference_in_changes_between_members_as_percent_of_their_mean_size": 1.9}, "CCSD(T) against ωB97M-V": {"on_each_member's_sign": {"agree": 5, "disagree": 0}, "on_each_pair's_order": {"agree": 9, "disagree": 0, "too_close_to_tell": 1}, "mean_difference": 0.2, "mean_absolute_difference_as_percent_of_the_mean_size": 1.9, "mean_absolute_difference_in_changes_between_members_as_percent_of_their_mean_size": 3.4}, "ωB97M-V in C-PCM against ωB97M-V": {"on_each_member's_sign": {"agree": 5, "disagree": 0}, "on_each_pair's_order": {"agree": 9, "disagree": 0, "too_close_to_tell": 1}, "mean_difference": -0.56, "mean_absolute_difference_as_percent_of_the_mean_size": 0.2, "mean_absolute_difference_in_changes_between_members_as_percent_of_their_mean_size": 0.5}}}]}